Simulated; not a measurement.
{"formula": "Ta5W2", "space_group": "R-3m", "property": "Bader charges", "method": {"name": "r²SCAN, with Bader's analysis of the density", "program": "our DFT code", "known_error": "In our tests on over 100 crystals, our DFT code's and VASP's mean charges of an element differed by 0.01 e in the median, and by about 0.3 e at most, in perchlorates, where our DFT code's match a calculation with all the electrons."}, "notes": ["Sites are numbered by element in the order of the structure's list, and are given only where an element's atoms differ by 0.05 e or more.", "A Bader charge is not an oxidation state: in a salt it's usually smaller, and in an alloy it also counts how the atoms share the space.", "Our own script averages the atoms' charges, and gives any maximum of the density on a bond between two like atoms of a non-metal or metalloid to those atoms.", "Electrons between the atoms, as in an electride, count as an atom's unless the density has a maximum there.", "The values leave out spin–orbit coupling."], "structure": {"cell": {"a": 4.627, "c": 19.628}, "sites": [["Ta", "3a", 0, 0, 0], ["Ta", "6c", 0, 0, 0.1464], ["Ta", "6c", 0, 0, 0.4256], ["W", "6c", 0, 0, 0.2849]], "relaxed_in": "r²SCAN", "starting_structure": "a calculated one from the Alexandria database"}, "values": {"mean_charges_e": {"Ta": 0.35, "W": -0.88}, "charges_of_unlike_sites_e": {"Ta1": 0.55, "Ta2": 0.17, "Ta3": 0.43}, "mean_basin_volumes_Å3": {"Ta": 16.3, "W": 19.8}}, "ground_state": {"method": "r²SCAN", "program": "our DFT code", "energy_above_hull_meV_per_atom": 5, "magnetic_order": "none"}, "run_times": {"this_property": ["Our DFT code, r²SCAN single point with Bader charges (7 atoms, 864 k-points): 31 s on 4 vCPUs (AMD EPYC)."]}}